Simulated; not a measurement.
{"formula": "BN", "space_group": "F-43m", "property": "a dopant's or impurity's charge states, levels and formation energy", "of": {"defect": "interstitial Co"}, "series": ["Guests between the atoms in BN (F-43m)", "Co between the atoms in different crystals"], "results": {"r²SCAN": {"method": {"name": "r²SCAN supercell at one k-point, searched from several starting structures in PBEsol, corrected for its size, and set against HSE06's band edges, with the energies of the states that are stable or nearly so from a larger supercell of 280 atoms", "program": "VASP 6.6.1 for the supercells and the alignment of the band edges, and our DFT code for the host's permittivities, gap in HSE06 and competing phases, with our own scripts for the search, the relaxations and the size correction", "known_error": "As it's run here, against 10 measured levels of interstitials (all in Si or Ge), this method was 0.08 eV off on average, or 7% of the gap (18% at worst), where guessing mid-gap is 27% off. Any that it didn't find in the gap (2) count as at its edge. That passed our mark. The tests of the method as it's run here weren't blind: the calculation, and our rules for which values count, were refined after results on those cases had been seen, though nothing was fitted to them. Formation energies were checked only for 8 interstitial 3d metals in Si, and were 0.43 eV (16%) from measured ones on average, and mostly too low.", "formation_energies": "They are VASP's, all lowered by 0.25 eV, which is our DFT code's difference from it on single points at a charge of +1, each with its own elements. That is because VASP's PAW files here are lighter."}, "values": {"host_band_gap_in_HSE06_eV": 5.79, "stable_charges": [3, 2, 1, 0, -1], "transition_levels": [{"charges": "+3/+2", "above_valence_band_eV": 0.44, "below_conduction_band_eV": 5.35}, {"charges": "+2/+1", "above_valence_band_eV": 1.42, "below_conduction_band_eV": 4.37}, {"charges": "+1/0", "above_valence_band_eV": 3.64, "below_conduction_band_eV": 2.15}, {"charges": "0/-1", "above_valence_band_eV": 3.9, "below_conduction_band_eV": 1.89}], "formation_energy_with_fermi_level_at_valence_band_top_eV": {"+3": 7.75, "+2": 8.19, "+1": 9.61, "0": 13.25, "-1": 17.15}, "formation_energy_with_fermi_level_in_mid_gap_eV": 12.5, "growth_for_these_energies": {"favours_the_defect": "most", "chemical_potentials_from_elements_at_0_K_eV": {"Co": 0.0}, "in_equilibrium_with": ["elemental Co"]}, "unpaired_electrons": {"+3": 0, "+2": 1, "+1": 2, "0": 1, "-1": 0}}, "bader_charges": {"method": "Bader's partition of r²SCAN's density in our DFT code, on VASP's structures and spins, in units of e. They are usually much smaller than formal charges.", "by_the_cell's_charge": {"+3": {"guest": 0.9, "nearest_neighbours": [{"element": "B", "count": 4, "mean_charge": 2.21, "in_the_perfect_crystal": 2.26}, {"element": "N", "count": 6, "mean_charge": -2.02, "in_the_perfect_crystal": -2.26}]}, "+2": {"guest": 0.74, "nearest_neighbours": [{"element": "B", "count": 4, "mean_charge": 2.15, "in_the_perfect_crystal": 2.26}, {"element": "N", "count": 6, "mean_charge": -2.06, "in_the_perfect_crystal": -2.26}]}, "+1": {"guest": 0.52, "nearest_neighbours": [{"element": "B", "count": 4, "mean_charge": 2.1, "in_the_perfect_crystal": 2.26}, {"element": "N", "count": 6, "mean_charge": -2.12, "in_the_perfect_crystal": -2.26}]}, "0": {"guest": 0.36, "nearest_neighbours": [{"element": "B", "count": 3, "mean_charge": 2.02, "in_the_perfect_crystal": 2.26}, {"element": "N", "count": 4, "mean_charge": -2.16, "in_the_perfect_crystal": -2.26}]}, "−1": {"guest": 0.03, "nearest_neighbours": [{"element": "B", "count": 3, "mean_charge": 1.95, "in_the_perfect_crystal": 2.26}, {"element": "N", "count": 4, "mean_charge": -2.17, "in_the_perfect_crystal": -2.26}]}}}, "second_code": {"method": "Our DFT code repeated the stable states in r²SCAN as single points on VASP's structures and spins, with its own PAW files and its own energies of the elements. It then searched each for a lower electronic state, with the spin free and the atoms held. The structures, the band edges, any change in a larger supercell and any hydrogen-like estimate are taken from the first calculation, so those aren't checked.", "levels_above_valence_band": {"(+3/+2)": {"VASP_eV": 0.44, "dft_eV": 0.42, "difference_as_percent_of_the_gap": -0.3}, "(+2/+1)": {"VASP_eV": 1.42, "dft_eV": 1.38, "difference_as_percent_of_the_gap": -0.7}, "(+1/0)": {"VASP_eV": 3.64, "dft_eV": 3.66, "difference_as_percent_of_the_gap": 0.3}, "(0/−1)": {"VASP_eV": 3.9, "dft_eV": 3.9, "difference_as_percent_of_the_gap": 0.1}}, "formation_energy_from_the_elements_in_mid_gap": {"VASP_eV": 12.75, "dft_eV": 12.5, "difference_as_percent": -2.0}, "search_by_charge": {"+3": "It found no state more than 0.05 eV lower.", "+2": "It found no state more than 0.05 eV lower.", "+1": "It found no state more than 0.05 eV lower.", "0": "It found no state more than 0.05 eV lower.", "−1": "It found no state more than 0.05 eV lower."}}, "g0w0": {"method": "Our DFT code ran G₀W₀ from r²SCAN, without spin–orbit coupling, on the host's own cell, with a k-mesh of 6×6×6, and on the defect's closed shells, with the supercell's 128 sites and one k-point. A closed shell's quasiparticle gives the level with the atoms held, and our own code corrects that for the cell's size, taking its charge as a point. VASP's energy of the relaxation that follows is added where an electron leaves, and subtracted where one arrives. A level that takes several electrons at once is the mean of its steps. These levels weren't converged in the cell's size or checked against measurements, and a d or f level can depend strongly on the functional from which G₀W₀ starts.", "host's_gap_eV": 6.64, "levels": {"(+3/+2)": {"r²SCAN's_level_as_percent_of_HSE06's_gap": 8, "G₀W₀'s_level_above_its_valence_band_eV": 0.55, "as_percent_of_its_gap": 8, "steps": [{"from_charge": 3, "to_charge": 2, "G₀W₀'s_level_with_the_atoms_held_eV": 1.09, "r²SCAN's_relaxation_energy_eV": 0.59, "change_in_a_larger_supercell_eV": 0.05}]}, "(0/−1)": {"r²SCAN's_level_as_percent_of_HSE06's_gap": 67, "G₀W₀'s_level_above_its_valence_band_eV": 4.34, "as_percent_of_its_gap": 65, "steps": [{"from_charge": -1, "to_charge": 0, "G₀W₀'s_level_with_the_atoms_held_eV": 3.69, "r²SCAN's_relaxation_energy_eV": 0.7, "change_in_a_larger_supercell_eV": -0.05}]}}}}, "HSE06": {"method": {"name": "HSE06 supercell at one k-point, with the atoms relaxed from where r²SCAN left them after a search in PBEsol, and also from where the other hybrid did, and corrected for its size, with r²SCAN's changes of energy in a larger supercell of 280 atoms", "program": "Our DFT code, after the semilocal runs in VASP 6.6.1, with our own scripts for the search, the relaxations and the size correction", "known_error": "As it's run here, against 9 measured levels of interstitials (all in Si or Ge), this method was 0.13 eV off on average, or 12% of the gap (28% at worst), where guessing mid-gap is 26% off. Any that it didn't find in the gap (2) count as at its edge. That missed our pass mark, since it lacked over a fifth of the levels. It gave no value for 1 more. The tests of the method as it's run here weren't blind: the calculation, and our rules for which values count, were refined after results on those cases had been seen, though nothing was fitted to them."}, "values": {"host_band_gap_eV": 5.79, "stable_charges": [2, 1, 0, -1], "transition_levels": [{"charges": "+2/+1", "above_valence_band_eV": 1.03, "below_conduction_band_eV": 4.76}, {"charges": "+1/0", "above_valence_band_eV": 3.65, "below_conduction_band_eV": 2.14}, {"charges": "0/-1", "above_valence_band_eV": 4.15, "below_conduction_band_eV": 1.64}]}}, "DD-RSH-CAM": {"method": {"name": "DD-RSH-CAM supercell at one k-point, with the atoms relaxed from where r²SCAN left them after a search in PBEsol, and also from where the other hybrid did, and corrected for its size, with r²SCAN's changes of energy in a larger supercell of 280 atoms", "program": "Our DFT code, after the semilocal runs in VASP 6.6.1, with our own scripts for the search, the relaxations and the size correction", "known_error": "As it's run here, against 9 measured levels of interstitials (all in Si or Ge), this method was 0.23 eV off on average, or 20% of the gap (54% at worst), and mostly too high, where guessing mid-gap is 26% off. Any that it didn't find in the gap (2) count as at its edge. That missed our pass mark, since it lacked over a fifth of the levels. It gave no value for 1 more. The tests of the method as it's run here weren't blind: the calculation, and our rules for which values count, were refined after results on those cases had been seen, though nothing was fitted to them."}, "values": {"host_band_gap_eV": 6.54, "stable_charges": [3, 2, 1, 0, -1], "transition_levels": [{"charges": "+3/+2", "above_valence_band_eV": 0.02, "below_conduction_band_eV": 6.52}, {"charges": "+2/+1", "above_valence_band_eV": 1.19, "below_conduction_band_eV": 5.36}, {"charges": "+1/0", "above_valence_band_eV": 4.88, "below_conduction_band_eV": 1.66}, {"charges": "0/-1", "above_valence_band_eV": 5.62, "below_conduction_band_eV": 0.92}]}}}, "agreement": "The functionals r²SCAN, HSE06 and DD-RSH-CAM agree that this defect can turn positive (a donor level) or negative (an acceptor level), but not on its charges: in r²SCAN and DD-RSH-CAM it is stable at a charge of +3, +2, +1, 0 and −1; in HSE06 at +2, +1, 0 and −1. A level counts here however deep it is, and needn't dope the crystal. Of the levels that can be compared, (0/−1) differs most: r²SCAN, HSE06 and DD-RSH-CAM put it 67%, 72% and 86% of the way up their gaps, and differ by 19% of the gap. These results aren't independent: the hybrids start from r²SCAN's structures and spins, or from each other's, and try no other charge, and r²SCAN takes HSE06's band edges.", "formation_energy_from_the_elements_in_mid_gap": {"about": "The guest comes from its element at 0 K, and any atom that it replaces returns to its own, so no compound limits their chemical potentials. The Fermi level is in the middle of HSE06's gap, and each method has its own lowest charge there. The elements have r²SCAN's structures and magnetic orders in each method, but for weak moments and moves worth under 0.05 eV, and any change that r²SCAN found in a larger supercell is added in each. Unless it's noted otherwise, the r²SCAN and rev-vdW-DF2 values are VASP's, shifted by our DFT code's difference from it on single points in r²SCAN. The HSE06 value comes from the same code and supercells as its levels, with no dispersion forces. The rev-vdW-DF2 value comes from single points in VASP on r²SCAN's structures and spins, at each charge within 0.5 eV of the lowest in r²SCAN. HSE06's and rev-vdW-DF2's formation energies haven't been checked against measurements. HSE06's value rests on elemental Co, and a hybrid is poorly suited to a magnetic metal. The shift of VASP's values is 0.25 eV downwards.", "r²SCAN": {"program": "VASP, shifted towards our DFT code", "charge": 1, "energy_eV": 12.5}, "HSE06": {"program": "our DFT code", "charge": 1, "energy_eV": 11.95, "by_charge_with_fermi_level_at_valence_band_top_eV": {"+2": 8.03, "+1": 9.06, "0": 12.71, "−1": 16.86}}, "rev-vdW-DF2": {"program": "VASP, shifted towards our DFT code", "charge": 1, "energy_eV": 12.86}, "agreement": {"on_the_sign": "they agree", "spread_eV": 0.91, "spread_as_percent_of_the_mean_size": 7}}, "explaining_quantities": {"about": "These are for the first supercell, and the charges that came out stable, except those whose energy is only an estimate. Each functional relaxes from the last one's structure, and stops once it's predicted to gain under 8 meV more (16 in r²SCAN, after its first step), so distances may be a few hundredths of an Å off its own minimum, or still the last one's. One k-point can split bonds that should be equal, by as much as 6% for a soft centre in a narrow gap, and so a splitting of that size doesn't show a real distortion. A guest's move off its site may be false too. Orbitals are Kohn–Sham ones at the supercell's one k-point, which misses the band edges, and count from that functional's own valence-band top with no correction for the cell's charge, so they aren't transition levels. The nearest atoms needn't all be bonded.", "host_band_edges_on_r²SCAN's_structure_with_the_mean_potentials_aligned": {"r²SCAN": {"valence_band_top_eV": 0.0, "conduction_band_bottom_eV": 4.98}, "HSE06": {"valence_band_top_eV": -0.7, "conduction_band_bottom_eV": 5.09}}, "host_static_permittivity_in_r²SCAN_principal_values": [6.9, 6.9, 6.9], "r²SCAN": {"moments_and_shares": "within VASP's atomic spheres", "by_charge": {"+3": {"nearest_atoms_Å": {"B": [1.84, 1.85, 1.86, 1.86], "N": [1.85, 1.86, 1.86, 1.9, 1.91, 1.93]}, "largest_move_of_a_host_atom_Å": 0.42, "the_cell's_moment_μB": 0, "highest_filled_orbital": {"eV": -0.37, "percent_on_the_guest": 1}, "lowest_empty_orbital": {"eV": 1.25, "percent_on_the_guest": 60}}, "+2": {"nearest_atoms_Å": {"B": [1.79, 1.82, 1.82, 1.82], "N": [1.83, 1.9, 1.9, 1.93, 1.95, 1.95]}, "largest_move_of_a_host_atom_Å": 0.45, "the_cell's_moment_μB": 1, "moment_on_the_guest_μB": 0.82, "highest_filled_orbital": {"eV": 0.76, "percent_on_the_guest": 58}, "lowest_empty_orbital": {"eV": 1.6, "percent_on_the_guest": 59}}, "+1": {"nearest_atoms_Å": {"B": [1.74, 1.78, 1.8, 1.8], "N": [1.88, 1.92, 1.92, 1.95, 1.95, 2.01]}, "largest_move_of_a_host_atom_Å": 0.39, "the_cell's_moment_μB": 2, "moment_on_the_guest_μB": 1.56, "highest_filled_orbital": {"eV": 1.51, "percent_on_the_guest": 58}, "lowest_empty_orbital": {"eV": 4.34, "percent_on_the_guest": 73}}, "0": {"nearest_atoms_Å": {"N": [1.76, 1.78, 1.79, 2.04], "B": [1.81, 1.82, 1.85, 2.17]}, "largest_move_of_a_host_atom_Å": 0.39, "the_cell's_moment_μB": 1, "moment_on_the_guest_μB": 0.95, "highest_filled_orbital": {"eV": 2.02, "percent_on_the_guest": 60}, "lowest_empty_orbital": {"eV": 3.63, "percent_on_the_guest": 83}}, "-1": {"nearest_atoms_Å": {"N": [1.69, 1.85, 1.86, 1.87], "B": [1.8, 1.8, 1.81, 2.07, 2.07, 2.08]}, "largest_move_of_a_host_atom_Å": 0.45, "the_cell's_moment_μB": 0, "highest_filled_orbital": {"eV": 2.73, "percent_on_the_guest": 74}, "lowest_empty_orbital": {"eV": 5.82, "percent_on_the_guest": 8}}}}, "HSE06": {"moments_and_shares": "Hirshfeld's and Voronoi's, in our DFT code", "by_charge": {"+2": {"nearest_atoms_Å": {"B": [1.8, 1.82, 1.82, 1.82], "N": [1.82, 1.89, 1.89, 1.91, 1.94, 1.94]}, "largest_move_of_a_host_atom_Å": 0.45, "the_cell's_moment_μB": 1, "moment_on_the_guest_μB": 0.81, "highest_filled_orbital": {"eV": 0.14, "percent_on_the_guest": 38}, "lowest_empty_orbital": {"eV": 2.98, "percent_on_the_guest": 53}}, "+1": {"nearest_atoms_Å": {"B": [1.76, 1.76, 1.77, 1.77], "N": [1.91, 1.92, 1.92, 1.92, 1.92, 1.93]}, "largest_move_of_a_host_atom_Å": 0.21, "the_cell's_moment_μB": 2, "moment_on_the_guest_μB": 1.59, "highest_filled_orbital": {"eV": 0.91, "percent_on_the_guest": 46}, "lowest_empty_orbital": {"eV": 6.01, "percent_on_the_guest": 27}}, "0": {"nearest_atoms_Å": {"N": [1.76, 1.78, 1.78, 2.07], "B": [1.81, 1.81, 1.83]}, "largest_move_of_a_host_atom_Å": 0.38, "the_cell's_moment_μB": 1, "moment_on_the_guest_μB": 0.93, "highest_filled_orbital": {"eV": 1.83, "percent_on_the_guest": 40}, "lowest_empty_orbital": {"eV": 5.64, "percent_on_the_guest": 62}}, "-1": {"nearest_atoms_Å": {"N": [1.69, 1.84, 1.85, 1.87], "B": [1.8, 1.8, 1.81, 2.08, 2.08, 2.09]}, "largest_move_of_a_host_atom_Å": 0.46, "the_cell's_moment_μB": 0, "highest_filled_orbital": {"eV": 2.54, "percent_on_the_guest": 51}, "lowest_empty_orbital": {"eV": 6.66, "percent_on_the_guest": 2}}}}, "DD-RSH-CAM": {"moments_and_shares": "Hirshfeld's and Voronoi's, in our DFT code", "by_charge": {"+3": {"nearest_atoms_Å": {"N": [1.83, 1.84, 1.85, 1.89, 1.9, 1.91], "B": [1.86, 1.87, 1.87, 1.87]}, "largest_move_of_a_host_atom_Å": 0.43, "the_cell's_moment_μB": 0, "highest_filled_orbital": {"eV": -0.42, "percent_on_the_guest": 0}, "lowest_empty_orbital": {"eV": 3.99, "percent_on_the_guest": 53}}, "+2": {"nearest_atoms_Å": {"B": [1.8, 1.82, 1.82, 1.82], "N": [1.82, 1.89, 1.9, 1.9, 1.93, 1.93]}, "largest_move_of_a_host_atom_Å": 0.43, "the_cell's_moment_μB": 1, "moment_on_the_guest_μB": 0.87, "highest_filled_orbital": {"eV": -0.33, "percent_on_the_guest": 4}, "lowest_empty_orbital": {"eV": 4.57, "percent_on_the_guest": 54}}, "+1": {"nearest_atoms_Å": {"B": [1.76, 1.76, 1.76, 1.77], "N": [1.92, 1.92, 1.92, 1.92, 1.93, 1.93]}, "largest_move_of_a_host_atom_Å": 0.21, "the_cell's_moment_μB": 2, "moment_on_the_guest_μB": 1.71, "highest_filled_orbital": {"eV": 0.12, "percent_on_the_guest": 29}, "lowest_empty_orbital": {"eV": 7.03, "percent_on_the_guest": 2}}, "0": {"nearest_atoms_Å": {"N": [1.77, 1.78, 1.79, 2.12], "B": [1.8, 1.81, 1.83]}, "largest_move_of_a_host_atom_Å": 0.38, "the_cell's_moment_μB": 1, "moment_on_the_guest_μB": 1.14, "highest_filled_orbital": {"eV": 2.01, "percent_on_the_guest": 34}, "lowest_empty_orbital": {"eV": 7.05, "percent_on_the_guest": 6}}, "-1": {"nearest_atoms_Å": {"N": [1.69, 1.85, 1.86, 1.88], "B": [1.79, 1.79, 1.8, 2.09, 2.09, 2.1]}, "largest_move_of_a_host_atom_Å": 0.49, "the_cell's_moment_μB": 0, "highest_filled_orbital": {"eV": 2.35, "percent_on_the_guest": 42}, "lowest_empty_orbital": {"eV": 7.44, "percent_on_the_guest": 2}}}}}, "structure": {"host": {"relaxed_in": "r²SCAN", "relaxed_by": "our DFT code", "cell": {"a": 3.61}, "sites": [["B", "4a", 0, 0, 0], ["N", "4c", 0.25, 0.25, 0.25]], "starting_structure": "a measured one from the Crystallography Open Database"}, "defect_in_r²SCAN": {"supercell_vectors_Å": [[-7.219, 0.0, 7.219], [0.0, 7.219, 7.219], [-7.219, 7.219, 0.0]], "the_16_nearest_atoms_from_the_guest_by_charge_Å": {"+3": [["B", 1.11, -1.05, -1.04], ["N", -1.84, -0.17, 0.05], ["B", -1.12, -1.22, 0.82], ["B", 1.22, 0.85, 1.12], ["B", -0.75, 1.16, -1.24], ["N", 0.18, 0.05, 1.85], ["N", 0.0, 1.86, -0.15], ["N", 0.04, -1.9, -0.04], ["N", 0.07, 0.0, -1.91], ["N", 1.93, -0.05, -0.03], ["B", -2.66, 0.86, 0.89], ["B", -0.83, 0.89, 2.69], ["B", -0.86, 2.7, 0.86], ["B", -2.68, -0.98, -0.99], ["N", -1.72, 1.75, 1.75], ["B", 1.01, -0.98, 2.7]], "+2": [["B", 0.7, -1.17, -1.16], ["B", -1.12, 1.12, -0.89], ["B", -1.12, -0.89, 1.12], ["B", 0.98, 1.09, 1.07], ["N", 1.81, 0.18, 0.17], ["N", -0.07, -0.02, -1.89], ["N", -0.07, -1.9, -0.02], ["N", -1.93, 0.05, 0.05], ["N", -0.1, 0.04, 1.94], ["N", -0.1, 1.95, 0.04], ["B", 2.63, -0.85, 0.98], ["B", 2.63, 0.98, -0.86], ["B", 0.84, -2.7, 0.95], ["B", 0.84, 0.95, -2.7], ["B", 0.83, -0.88, 2.79], ["B", 0.83, 2.8, -0.88]], "+1": [["B", -1.13, -1.13, 0.69], ["B", 1.06, 1.05, 0.98], ["B", -0.91, 1.05, -1.14], ["B", 1.05, -0.92, -1.14], ["N", 0.16, 0.15, 1.86], ["N", -1.91, -0.02, -0.13], ["N", -0.01, -1.91, -0.13], ["N", 0.03, 1.95, -0.12], ["N", 1.95, 0.03, -0.12], ["N", 0.04, 0.04, -2.01], ["B", -0.85, 0.96, 2.63], ["B", 0.97, -0.85, 2.63], ["B", -2.71, 0.93, 0.8], ["B", 0.94, -2.71, 0.8], ["B", -0.88, 2.77, 0.8], ["B", 2.78, -0.88, 0.8]], "0": [["N", 0.86, -1.44, 0.55], ["N", -1.45, 0.65, 0.8], ["N", 0.55, 0.88, -1.46], ["B", -0.54, -0.12, 1.72], ["B", 1.74, -0.49, -0.19], ["B", -0.2, 1.77, -0.51], ["N", -1.19, -1.13, -1.2], ["B", -0.22, -2.14, -0.29], ["B", -2.19, -0.24, -0.24], ["B", -0.3, -0.18, -2.19], ["N", 0.57, 0.67, 2.43], ["N", 2.44, 0.62, 0.61], ["B", 1.49, 1.54, 1.49], ["N", 0.62, 2.49, 0.57], ["N", -1.24, -1.18, 2.46], ["N", 2.47, -1.19, -1.25]], "-1": [["N", 0.81, -1.07, 1.04], ["B", 0.0, -0.05, 1.8], ["B", 1.75, 0.29, -0.31], ["B", -0.01, -1.81, 0.02], ["N", -1.23, 1.24, 0.61], ["N", -1.22, -0.65, -1.25], ["N", 0.81, 1.18, -1.21], ["B", -0.19, 2.05, -0.19], ["B", -2.05, 0.21, -0.23], ["B", -0.18, 0.17, -2.07], ["N", 0.78, 1.03, 2.56], ["N", 2.58, 1.07, 0.71], ["N", 0.77, -2.58, -1.06], ["N", 2.58, -0.74, -1.09], ["N", -1.06, -0.79, 2.58], ["N", -1.06, -2.6, 0.76]]}}}, "notes": {"on all the methods": ["Charges from +3 to −1 were calculated, in a supercell of 128 atoms whose images lie 10.2 Å apart. There, at one mean-value k-point, away from Γ, VASP relaxed 97 defect structures with PBEsol, and then, with r²SCAN, the best at each charge that the defect held. A relaxation stops, often at its first step in the second functional, once it is predicted to gain under 4 meV more in the first or 8 meV in the second (16 after its first step), and that gain is counted. One that runs out of steps may have up to 50 meV left. The size correction (after Kumagai and Oba) uses a static permittivity of 6.9. Of the structures in PBEsol, 60 began from random places, at charges of +3, +2, +1, 0 and −1. Where PBEsol left other forms near the best there, the lowest few were relaxed in r²SCAN too. Last, three in PBEsol began from the best structure of a nearby charge. That stage, with its finds carried to nearby charges, lowered the first supercell's own state by 0.07 eV at +3 and 0.17 eV at 0.", "Only its likeliest places and some random ones were calculated, so a lower one may have been missed.", "A guest that takes a host atom's site, and leaves that atom between the others, can count as this defect too, but the search often misses such forms. The values aren't compared with those of the two as separate defects, which may cost less.", "Only the nearest neighbours are listed, so longer bonds may be left out.", "Every value leaves out spin–orbit coupling, which in r²SCAN hardly changes the host's gap.", "The host was relaxed with its symmetry kept. On a coarser k-mesh that both codes took, VASP's gap with the supercell's PAW files differs from our DFT code's in HSE06 by −0.008 eV (−0.1%), and in DD-RSH-CAM by −0.005 eV (−0.1%).", "DD-RSH-CAM's share of exact exchange comes from the electronic permittivity in r²SCAN, and wasn't made self-consistent. Fitted to the screening in the random-phase approximation on r²SCAN's bands, its inverse range is 1.65 Å⁻¹.", "The search can still miss a lower structure. In 91 settled defects of a random sample, twelve further random starting structures at each charge that they held lowered the least energy at some Fermi level by over 0.1 eV in 11, in r²SCAN's first supercell. The median of those falls was 0.4 eV (17% of the gap), and the largest 1.9 eV. Counting unstable charges too, 27 of 424 states fell by over 0.1 eV. This record's values include no such further random structures.", "At a charge of +3 and 0, the stage with random starts replaced the search's earlier state, for a gain of under 0.5 eV. That earlier state didn't go on to any larger supercell or hybrid, where it could be the lower. ", "To scale any error here, 0.1 eV is 1.7% of this crystal's gap in HSE06. The tests and other runs of ours that the methods' notes cite mostly used earlier builds of the programs."], "on r²SCAN": ["Aligned by the mean electrostatic potential, HSE06's valence-band top lies 0.70 eV below r²SCAN's, and its conduction-band bottom 0.11 eV above r²SCAN's, whose gap is 4.98 eV with the supercell's settings. Unless it is said below, a deep level stays put while those edges move, so its depth changes by that edge's shift.", "With r²SCAN, VASP also relaxed the states that are stable or nearly so in a larger supercell, of 280 atoms whose images lie 13.0 Å apart, and corrected them likewise. That changed their energies by −0.19 eV at +3, −0.14 eV at +2, −0.18 eV at +1, −0.29 eV at 0 and −0.34 eV at −1. The results include those changes, while the structures and the relaxation that follows a capture are the first cell's. Any other charge takes the change of the nearest one that was repeated. Counting from the valence-band top, the first cell alone gave (+3/+2) at 0.39 eV; (+2/+1) at 1.46 eV; (+1/0) at 3.75 eV; (0/−1) at 3.95 eV. A still larger cell might move (+1/0) and the formation energy by up to as much again, either way.", "At a charge of +3, it has 4 B at 1.85 Å and 6 N at 1.85 to 1.93 Å. At a charge of +2, with one unpaired electron and 76% of the atoms' spin on one Co, it has 4 B at 1.79 to 1.82 Å and 6 N at 1.83 to 1.95 Å. At a charge of +1, with two unpaired electrons and 83% of the atoms' spin on one Co, it has 4 B at 1.74 to 1.80 Å and 6 N at 1.88 to 2.01 Å. At a charge of 0, with one unpaired electron and 83% of the atoms' spin on one Co, it has 4 N at 1.76 to 2.04 Å and 3 B at 1.81 to 1.85 Å. At a charge of −1, it has 4 N at 1.69 to 1.87 Å and 3 B at 1.81 Å.", "At a charge of 0 the defect can capture a hole from the valence-band top, which frees 3.64 eV. Its luminescence isn't settled, since in one parabola the forces would account for under half of the relaxation within the cell (as where a bond forms or breaks, or more rarely where one k-point sets the two states' unlike orientations apart in energy). The atoms then move, by 7.9 amu^½ Å in mass-weighted distance. Any error in HSE06's gap passes into these energies.", "Where Co has a partly filled d or f shell, its levels are less sure, since r²SCAN misplaces such a shell.", "The size correction reaches 3.3 eV in the first supercell, so the energy at a charge of +3 and +2 is less sure. The level (+3/+2) lies inside r²SCAN's own valence band, and would leave the gap if it moved with that edge to HSE06's. HSE06 often makes so wide a gap too narrow, by a few tenths of an eV or, in the widest, by over 2 eV, so levels may lie further from one edge or both than is given, and one just inside the true gap may be missed. The edges' error also passes into the formation energies of charged states, and of those with a shallow or localised carrier.", "The chemical potentials rest on energies at 0 K in r²SCAN, by our DFT code, of the elements, the host and any competing phases, each relaxed within its symmetry and searched for lower magnetic states in small cells. Those phases were picked from lists of known and predicted crystals by earlier calculations and learned potentials' estimates, so one may have been missed. Unmeasured cells that seem to be only the host with a little of the guest weren't counted."], "on HSE06": ["Our DFT code then relaxed the perfect cell and six of the defect's structures in HSE06, on the same lattice. The perfect cell's atoms hardly moved. The valence-band top is the perfect cell's highest level, moved by HSE06's step from its k-point to the true top, and the gap of 5.8 eV is HSE06's by our DFT code.", "At each structure's end our DFT code searched for a lower electronic state, with the net spin free. The atoms were held in that search, so it can miss a state that is lower only once they have moved. For the states that count it found none more than 0.03 eV lower.", "At a charge of +1 the defect was also relaxed from the structure and spin that it has in DD-RSH-CAM, which gave the state that counts, whose gain on relaxing is from there.", "With r²SCAN, VASP also relaxed the states that are stable or nearly so in a larger supercell, of 280 atoms whose images lie 13.0 Å apart, and corrected them likewise. That changed their energies by −0.19 eV at +3, −0.14 eV at +2, −0.18 eV at +1, −0.29 eV at 0 and −0.34 eV at −1. HSE06 wasn't run in that cell, and its energies at those charges are given the same changes. A still larger cell might move a level by up to as much again, either way. Any other charge takes the change of the nearest one that was repeated.", "As the Fermi level rises through the gap, the defect's charge goes from +2 to +1, then 0, then −1. (+2/+1) lies 1.03 eV above the valence-band top and 4.76 eV below the conduction-band bottom. (+1/0) lies 3.65 eV above the valence-band top and 2.14 eV below the conduction-band bottom. (0/−1) lies 4.15 eV above the valence-band top and 1.64 eV below the conduction-band bottom.", "Counting from the valence-band top, the study from r²SCAN's energies, in the same gap, has (+3/+2) at 0.44 eV; (+2/+1) at 1.42 eV; (+1/0) at 3.64 eV; (0/−1) at 3.90 eV.", "At a charge of +2, with one unpaired electron and 74% of the atoms' spin on one Co, it has 4 B at 1.80 to 1.82 Å and 6 N at 1.82 to 1.94 Å. At a charge of +1, with two unpaired electrons and 80% of the atoms' spin on one Co, it has 4 B at 1.77 Å and 6 N at 1.92 Å. At a charge of 0, with one unpaired electron and 84% of the atoms' spin on one Co, it has 4 N at 1.76 to 2.07 Å and 3 B at 1.81 to 1.83 Å. At a charge of −1, it has 4 N at 1.69 to 1.87 Å and 3 B at 1.80 Å.", "The defect's own relaxation in HSE06 gained 0.02 eV at +3, 0.02 eV at +2, 0.01 eV at +1, 0.04 eV at 0 and 0.02 eV at −1.", "At a charge of 0 the defect can capture a hole from the valence-band top, which frees 3.65 eV. Its luminescence isn't settled, since in one parabola the forces would account for under half of the relaxation within the cell (as where a bond forms or breaks, or more rarely where one k-point sets the two states' unlike orientations apart in energy). The atoms then move, by 8.2 amu^½ Å in mass-weighted distance. Any error in HSE06's gap passes into these energies.", "Where Co has a partly filled d or f shell, its levels are less sure, since its starting structures and spins come from semilocal functionals, and a hybrid too can misplace such a shell.", "HSE06 often makes so wide a gap too narrow, by a few tenths of an eV or, in the widest, by over 2 eV, so levels may lie further from one edge or both than is given, and one just inside the true gap may be missed."], "on DD-RSH-CAM": ["Our DFT code then relaxed the perfect cell and six of the defect's structures in DD-RSH-CAM, on the same lattice. The perfect cell's atoms hardly moved. The valence-band top is the perfect cell's highest level, moved by DD-RSH-CAM's step from its k-point to the true top, and the gap of 6.5 eV is DD-RSH-CAM's by our DFT code. DD-RSH-CAM's share of exact exchange falls from 100% at short range to 22% at long range, which is the inverse of the crystal's electronic permittivity, and is half way between at 0.3 Å.", "At each structure's end our DFT code searched for a lower electronic state, with the net spin free. The atoms were held in that search, so it can miss a state that is lower only once they have moved. For the states that count it found none more than 0.03 eV lower.", "At a charge of +1 the defect was also relaxed from the structure and spin that it has in HSE06, which gave no clearly lower state that it holds tightly.", "With r²SCAN, VASP also relaxed the states that are stable or nearly so in a larger supercell, of 280 atoms whose images lie 13.0 Å apart, and corrected them likewise. That changed their energies by −0.19 eV at +3, −0.14 eV at +2, −0.18 eV at +1, −0.29 eV at 0 and −0.34 eV at −1. DD-RSH-CAM wasn't run in that cell, and its energies at those charges are given the same changes. A still larger cell might move a level by up to as much again, either way. Any other charge takes the change of the nearest one that was repeated.", "As the Fermi level rises through the gap, the defect's charge goes from +3 to +2, then +1, then 0, then −1. (+3/+2) lies 0.02 eV above the valence-band top and 6.52 eV below the conduction-band bottom. (+2/+1) lies 1.19 eV above the valence-band top and 5.36 eV below the conduction-band bottom. (+1/0) lies 4.88 eV above the valence-band top and 1.66 eV below the conduction-band bottom. (0/−1) lies 5.62 eV above the valence-band top and 0.92 eV below the conduction-band bottom.", "Counting from the valence-band top, the study from r²SCAN's energies, in HSE06's gap of 5.8 eV, has (+3/+2) at 0.44 eV; (+2/+1) at 1.42 eV; (+1/0) at 3.64 eV; (0/−1) at 3.90 eV. That puts (+3/+2) 5.35 eV, (+2/+1) 4.37 eV, (+1/0) 2.15 eV and (0/−1) 1.89 eV below HSE06's conduction-band bottom.", "At a charge of +3, it has 6 N at 1.83 to 1.91 Å and 4 B at 1.87 Å. At a charge of +2, with one unpaired electron and 79% of the atoms' spin on one Co, it has 4 B at 1.82 Å and 6 N at 1.82 to 1.93 Å. At a charge of +1, with two unpaired electrons and 86% of the atoms' spin on one Co, it has 4 B at 1.76 Å and 6 N at 1.92 Å. At a charge of 0, with one unpaired electron and 80% of the atoms' spin on one Co, it has 4 N at 1.77 to 2.12 Å and 3 B at 1.80 to 1.83 Å. At a charge of −1, it has 4 N at 1.69 to 1.88 Å and 3 B at 1.80 Å.", "The defect's own relaxation in DD-RSH-CAM gained 0.06 eV at +3, 0.05 eV at +2, 0.12 eV at +1, 0.08 eV at 0 and 0.05 eV at −1.", "At a charge of 0 the defect can capture a hole from the valence-band top, which frees 4.88 eV. Its luminescence isn't settled, since in one parabola the forces would account for under half of the relaxation within the cell (as where a bond forms or breaks, or more rarely where one k-point sets the two states' unlike orientations apart in energy). The atoms then move, by 7.7 amu^½ Å in mass-weighted distance. Any error in DD-RSH-CAM's gap passes into these energies.", "Where Co has a partly filled d or f shell, its levels are less sure, since its starting structures and spins come from semilocal functionals, and a hybrid too can misplace such a shell. That near the valence-band top, and at so high a charge, (+3/+2) may not lie in the gap at all, given the error of the correction for the cell's size."]}, "run_times": ["HSE06 single point, with a search for lower states, in our DFT code, 2 runs (128 to 129 atoms): 197 to 1,069 s each on 8 vCPUs (AMD EPYC, Intel Xeon).", "HSE06 relaxation, with a search for lower states, in our DFT code, 8 runs (128 to 129 atoms): 89 to 1,724 s each on 8 vCPUs (AMD EPYC, Intel Xeon).", "HSE06 band edges of the host in our DFT code (2 atoms): 5 s on 16 vCPUs (AMD EPYC).", "DD-RSH-CAM single point, with a search for lower states, in our DFT code, 2 runs (128 to 129 atoms): 286 to 2,957 s each on 8 vCPUs (Intel Xeon).", "DD-RSH-CAM relaxation, with a search for lower states, in our DFT code, 8 runs (128 to 129 atoms): 183 to 3,390 s each on 8 vCPUs (AMD EPYC, Intel Xeon).", "DD-RSH-CAM band edges of the host in our DFT code (2 atoms): 8 s on 16 vCPUs (AMD EPYC).", "HSE06 single point of a reference in our DFT code (2 atoms): 349 s on 8 vCPUs (AMD EPYC).", "r²SCAN single point, with a search for lower states, in our DFT code, 6 runs (128 to 129 atoms): 103 to 180 s each on 8 vCPUs (Intel Xeon).", "r²SCAN single point of a reference in our DFT code (2 atoms): 28 s on 8 vCPUs (AMD EPYC).", "G₀W₀ of the host in our DFT code (2 atoms): 7 s on 16 vCPUs (AMD EPYC).", "G₀W₀ of a doped supercell in our DFT code, 2 runs (129 atoms): 62 to 67 s each on 16 vCPUs (Intel Xeon)."]}